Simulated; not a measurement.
{"formula": "CeHf3O8", "space_group": "P1", "property": "band gap under pressure", "method": {"name": "r²SCAN, from cells of slightly less and more volume with the shape and atoms relaxed, at 0 K", "program": "dft", "known_error": "In our tests of r²SCAN on nine mostly stiff crystals without moments, the gap's dE/d ln V was on average 1.0 eV from the measured one and its dE/dP 7 meV per GPa, though a soft crystal's error per GPa can be many times that."}, "notes": ["The slopes leave out spin–orbit coupling, which can change them.", "The remaining notes are on the crystal's structure and ground state.", "The gap in r²SCAN is typically 20 to 30% too narrow, by our tests.", "With spin–orbit coupling a gap in r²SCAN is usually too narrow, so it needn't be nearer the real one than the gap without."], "caution": "Some of these results are doubtful; see the notes after them.", "values": {"gap_slope_with_pressure_meV_per_GPa": null, "gap_slope_with_log_volume_eV": null, "least_direct_gap_slope_with_log_volume_eV": null, "hydrostatic_bulk_modulus_GPa": 208}, "structure": {"cell": {"a": 5.154, "b": 5.175, "c": 5.311, "alpha": 91.42, "beta": 90.39, "gamma": 91.58}, "sites": [["Ce", "1a", 0, 0, 0], ["Hf", "1a", 0.0246, 0.5139, 0.4563], ["Hf", "1a", 0.4815, 0.5132, 0.9538], ["Hf", "1a", 0.4838, 0.0194, 0.513], ["O", "1a", 0.2192, 0.2694, 0.705], ["O", "1a", 0.244, 0.7559, 0.74], ["O", "1a", 0.2951, 0.7592, 0.2535], ["O", "1a", 0.2996, 0.2706, 0.2233], ["O", "1a", 0.6626, 0.1782, 0.8456], ["O", "1a", 0.7218, 0.6904, 0.6495], ["O", "1a", 0.8116, 0.6293, 0.1434], ["O", "1a", 0.8166, 0.1615, 0.365]], "relaxed_in": "r²SCAN", "starting_structure": "an ordered model of a disordered alloy, made by putting other elements into a structure from the Materials Project or the Crystallography Open Database and relaxing it with the learned potential PET-OMat"}, "ground_state": {"method": "r²SCAN", "program": "dft", "energy_above_hull_meV_per_atom": 56, "band_gap_eV": 2.2, "band_gap_with_spin_orbit_eV": 2.08, "magnetic_order": "none"}, "notes_on_the_results": {"notes": ["With 2% less and more volume (steps of 0.02 in ln V), and the shape and atoms relaxed, the pressure changes by +4.44 and −3.89 GPa, which is a bulk modulus of 208 GPa. Each 1% of volume changes a by 0.29%, b by 0.34% and c by 0.37%, and the angles too.", "The r²SCAN gap changes by +69 meV when squeezed and by −60 meV when stretched. Those make no single slope. The squeezed side alone gives a dE/d ln V of −3.47 eV and the stretched side −2.99, and neither counts as a result.", "The least direct gap changes by +70 meV when squeezed and by −60 meV when stretched. Those make no single slope. The squeezed side alone gives a dE/d ln V of −3.49 eV and the stretched side −2.99, and neither counts as a result."]}, "run_times": {"this_property": ["r²SCAN relaxation in a fixed cell, 11 runs (12 atoms, 250 k-points): from 62 s (3 steps) to 2.2 min (7 steps) on 16 vCPUs (AMD EPYC), summing to 18 min.", "r²SCAN single point with band energies, 3 runs (12 atoms, 72 k-points): from 33 s (bands at 68 k-points) to 41 s (bands at 69 k-points) on 4 vCPUs (AMD EPYC), summing to 1.9 min.", "Together these used 4.8 vCPU-hours."]}}